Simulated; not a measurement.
{"formula": "Ca5In2N4", "space_group": "Cmce", "property": "magnetic moments under pressure", "method": {"name": "r²SCAN, from cells of slightly less and more volume with the shape and atoms relaxed, at 0 K", "program": "dft", "known_error": "In our tests of r²SCAN on three strongly magnetic metals, the net moment's fall with pressure was within 12% of the measured one in two of them, but three times too small in YFe₂, and in 29 crystals whose d ln m/d ln V was 1 or more, another meta-GGA found no magnetic order in half, and typically differed by a factor of two in the rest."}, "caution": "The crystal's structure or ground state is in some doubt; see the notes after the results.", "values": {"log_moment_slope_with_log_volume": 0.23, "hydrostatic_bulk_modulus_GPa": 71.4}, "structure": {"cell": {"a": 4.876, "b": 11.561, "c": 14.76}, "sites": [["Ca", "4a", 0, 0, 0], ["Ca", "8f", 0, 0.1263, 0.326], ["Ca", "8f", 0, 0.2309, 0.5753], ["In", "8f", 0, 0.0919, 0.8043], ["N", "8f", 0, 0.0913, 0.1543], ["N", "8f", 0, 0.1944, 0.926]], "relaxed_in": "r²SCAN", "starting_structure": "a guess, made by putting other elements into another crystal's structure, and relaxing or resizing it with learned potentials"}, "ground_state": {"method": "r²SCAN", "program": "dft", "energy_above_hull_meV_per_atom": 8, "magnetic_order": "ferromagnetic", "kind_of_order_is_decided_in_this_method": false}, "notes_on_the_results": {"notes": ["With 2% less and more volume (steps of 0.02 in ln V), and the shape and atoms relaxed, in the same magnetic order, the pressure changes by +1.49 and −1.37 GPa, which is a bulk modulus of 71.4 GPa. Each 1% of volume changes a by 0.28%, b by 0.38% and c by 0.35%.", "The integral of the spin density's size, which is 0.06 μB per atom, changes by −0.54% when squeezed and by +0.38% when stretched, so d ln m/d ln V is 0.23. The net moment changes by −0.003 and +0.002 μB per formula unit.", "The remaining notes are on the crystal's structure and ground state.", "The magnetic order is undecided, since a rougher run with opposed spins, which are slight within the atomic spheres, ended near or below parallel spins and wasn't followed up. DFT often gives a metal weak moments that the real one lacks, so this one's may not be real."]}, "run_times": {"this_property": ["r²SCAN relaxation in a fixed cell, 6 runs (22 atoms, 240 k-points, spin-polarised): from 36 s (1 step) to 83 s (4 steps) on 16 vCPUs (AMD EPYC), summing to 6.1 min."]}}